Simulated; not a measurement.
{"formula": "BaMg(CO3)2", "space_group": "R-3m", "property": "dielectric response", "method": {"name": "r²SCAN perturbation theory, at 0 K", "program": "dft", "known_error": "In our tests against measurements, in r²SCAN, electronic permittivities of main-group and closed-shell compounds were typically 4% too high (65 crystals)."}, "notes": ["The indices and the reflectance, at normal incidence, hold well below the gap and above the vibrations, and the polarisability is by Clausius and Mossotti's relation. A single permittivity is a mean over directions, and the single index and the reflectance follow from the mean electronic permittivity. The principal indices are listed lowest first, and the birefringence is their spread.", "Tensors have x along a and y in the plane of a and b, and a Born tensor is that of the atom at its site's listed position, with a row for each direction of the field.", "The listed frequencies are harmonic, at Γ and transverse, with each degenerate set given once, and a negative one is imaginary. Stability away from Γ wasn't calculated.", "The remaining notes are on the crystal's structure and ground state.", "The gap in r²SCAN is typically 20 to 30% too narrow, by our tests."], "caution": "Some of these results are doubtful; see the notes after them.", "values": {"static_permittivity": null, "electronic_permittivity": 2.7, "ionic_permittivity": null, "refractive_index": 1.64, "principal_refractive_indices": [1.522, 1.699, 1.699], "birefringence": 0.178, "reflectance_below_the_gap": 0.059, "electronic_polarisability_Å3_per_formula_unit": 10.5, "static_permittivity_tensor": null, "electronic_permittivity_tensor": [[2.89, 0, 0], [0, 2.89, 0], [0, 0, 2.32]], "born_charges_e": [{"site": "Ba", "mean": 2.65, "tensor": [[2.76, 0, 0], [0, 2.76, 0], [0, 0, 2.43]]}, {"site": "Mg", "mean": 2.39, "tensor": [[2.47, 0, 0], [0, 2.47, 0], [0, 0, 2.23]]}, {"site": "C", "mean": 2.13, "tensor": [[3.04, 0, 0], [0, 3.04, 0], [0, 0, 0.29]]}, {"site": "O", "mean": -1.55, "tensor": [[-2.17, 0.5, -0.01], [0.5, -1.6, 0], [0.09, -0.05, -0.87]]}], "infrared_active_frequencies_cm-1": [118, 122, 199, 343, 367, 695, 867, 1135, 1456], "permittivity_that_each_adds": null, "other_optical_frequencies_cm-1": [-52, 96, 114, 270, 291, 696, 874, 1135, 1462], "highest_polar_longitudinal_frequency_cm-1": 1582}, "measured": ["Measured: refractive index 1.694 (at 589 nm, in the basal plane, 298 K, immersion).", "Measured: refractive index 1.519 (at 589 nm, along c, 298 K, immersion)."], "structure": {"cell": {"a": 5.034, "c": 16.578}, "sites": [["Ba", "3a", 0, 0, 0], ["Mg", "3b", 0, 0, 0.5], ["C", "6c", 0, 0, 0.2404], ["O", "18h", 0.1471, 0.8529, 0.2426]], "relaxed_in": "r²SCAN", "starting_structure": "a calculated one from the Materials Project"}, "ground_state": {"method": "r²SCAN", "program": "dft", "energy_above_hull_meV_per_atom": 2, "magnetic_order": "none"}, "notes_on_the_results": {"notes": ["The static permittivity is too unsure to count as a result. A vibration at Γ is imaginary, at 52i cm⁻¹, so in r²SCAN the crystal would distort, unless zero-point motion or heat holds it. The ions' response holds only at a minimum. Moving the atoms along the vibration at 52i cm⁻¹ would lower the space group to R-3. As calculated, the static permittivity would be 9.23 in the plane of a and b and 6.83 along c, with a mean of 8.43.", "The lowest optical vibration's kinetic energy is 100% O, and the highest one's 73% C and 27% O.", "The structure's symmetry forbids piezoelectricity."]}, "run_times": {"this_property": ["r²SCAN DFPT Γ-point phonons, permittivity and Born charges with their ground state (10 atoms, 108 k-points, 108-point k-mesh for the density and further k-points of its own for the field's response): 13 s on 16 vCPUs (AMD EPYC)."]}}